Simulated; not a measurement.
{"formula": "Cs2HoYSe4", "space_group": "P2/m", "property": "relaxed structure and formation energy", "method": {"name": "r²SCAN+rVV10", "program": "our DFT code"}, "notes": ["A learned potential took the relaxation's first steps, and DFT finished it. No distortion of lower symmetry was looked for, except any that an order of spins or orbitals brings, so the crystal may be unstable against one.", "The hull is built from a list of measured and predicted phases of these elements, in the same method. Most of those were relaxed by a learned potential and then loosely by DFT, which in a few left the potential's cell as it was.", "A label such as Cs1 counts that element's sites, in the structure's order.", "The formation energy is relative to bcc Cs, hcp Ho (taken without spin, though weak 5d moments would lower that metal by about 20 meV per atom in r²SCAN with 4f frozen), hcp Y (ferromagnetic in r²SCAN+rVV10, unlike the real metal; the moments lower that metal by about 40 meV per Y atom) and trigonal Se.", "Our list of phases has no other structure of this formula, so none was compared.", "Ho is calculated as trivalent, with its 4f electrons held in the core, so their moment and levels are left out. Its PAW file is pslibrary's, regenerated with an added f projector that was set by agreement with VASP.", "Holding 4f in the core leaves false steps in formation energy from one lanthanide to the next. The energy above the hull mostly cancels these steps. A frozen 4f shell overstates the lanthanides' contraction. In our r²SCAN tests against measured cells, insulators' volumes were typically 2% too large with Pr or Nd and 1 to 2% too small with Dy to Tm, against 0.5% too large with Y, La or Lu.", "The gap in r²SCAN+rVV10 is usually too narrow, but the 4f levels that are left out, above all Pr's and Tb's, can really lie inside a wide gap, and make the real one narrower still."], "values": {"formation_energy_eV_per_atom": -2.042, "energy_above_hull_meV_per_atom": 1, "band_gap_eV": 2.11, "gap_is_direct": true, "least_direct_gap_eV": 2.11, "density_g_per_cm3": 5.47, "volume_Å3_per_atom": 31.72, "magnetic_order_without_4f_moments": "none", "dimensions_of_bonding": 3, "is_polar": false, "nearest_neighbours_Å": {"Ho–Se": 2.87, "Y–Se": 2.88, "Cs–Se": 3.55}, "neighbours": {"Cs1": "6 Se at 3.55 Å", "Cs2": "6 Se (2 at 3.56 and 4 at 3.57 Å)", "Ho": "6 Se at 2.87 Å [HoSe₆ octahedron, angles 86 to 94°]", "Y": "6 Se (4 at 2.88 and 2 at 2.89 Å) [YSe₆ octahedron, angles 86 to 94°]", "Se1": "2 Ho at 2.87 Å, 1 Y at 2.89 Å and 3 Cs (1 at 3.55 and 2 at 3.57 Å)", "Se2": "1 Ho at 2.87 Å, 2 Y at 2.88 Å and 3 Cs (2 at 3.55 and 1 at 3.56 Å)"}, "lowest_mixture_of_other_formulas": [{"formula": "CsHoSe2", "space_group": "P6_3/mmc", "share_of_atoms": 0.5, "formation_energy_eV_per_atom": -2.042, "structure_is_by_analogy": true}, {"formula": "CsYSe2", "space_group": "R-3m", "share_of_atoms": 0.5, "formation_energy_eV_per_atom": -2.045, "structure_is_by_analogy": true}], "energy_above_that_mixture_meV_per_atom": 1}, "structure": {"cell": {"a": 7.271, "b": 4.201, "c": 8.653, "beta": 106.26}, "sites": [["Cs", "1a", 0, 0, 0], ["Cs", "1e", 0.5, 0.5, 0], ["Ho", "1f", 0, 0.5, 0.5], ["Y", "1g", 0.5, 0, 0.5], ["Se", "2m", 0.227, 0, 0.6861], ["Se", "2n", 0.2695, 0.5, 0.3132]], "relaxed_in": "r²SCAN+rVV10", "before_relaxation": {"source": "a calculated one from the Alexandria database", "space_group": "P2/m", "cell": {"a": 7.379, "b": 4.261, "c": 8.722, "beta": 106.37}, "sites": [["Cs", "1a", 0, 0, 0], ["Cs", "1e", 0.5, 0.5, 0], ["Ho", "1f", 0, 0.5, 0.5], ["Y", "1g", 0.5, 0, 0.5], ["Se", "2m", 0.227, 0, 0.685], ["Se", "2n", 0.2702, 0.5, 0.3145]]}}, "notes_on_the_results": {"notes": ["Through its 6 Se, Ho shares edges with 2 Ho and 4 Y. Through its 6 Se, Y shares edges with 4 Ho and 2 Y. That count leaves out Cs.", "No moments survive from a start with parallel spins.", "The band gap is direct, at Γ. The conduction bands are as low at the zone-boundary point k = (0.5, 0.5, −0.5), to within 0.01 eV. Here k is in the reciprocal axes of the conventional cell."], "on_the_method": {"known_error": "On compounds with a large volume per atom in our tests, it missed measured formation enthalpies by 0.06 eV per atom and volumes by 1.7% on average. Its competing phases and elements may have used any of our builds. Put on one zero, their energies agreed within 0.13 meV per atom in nine of ten, but about one magnetic run in fifty ended in another state."}}, "run_times": {"relaxation_and_ground_state": ["The learned potential PET-OMat, first guess at the structure, which DFT may not use (8 atoms): 10 s on 4 vCPUs (AMD EPYC).", "Our DFT code, r²SCAN+rVV10 single point, 2 runs (8 atoms): 24 s (144 k-points) and 32 s (36 k-points, spin-polarised) on 4 vCPUs (Intel Xeon).", "Our DFT code, r²SCAN+rVV10 relaxation (8 atoms, 36 k-points, 4 steps): 17 s on 4 vCPUs (Intel Xeon).", "Our DFT code, r²SCAN+rVV10 single point with band energies (8 atoms, 36 k-points, bands at 96 k-points): 8 s on 16 vCPUs (Intel Xeon).", "Our DFT code, r²SCAN+rVV10 single point with band energies (8 atoms, 36 k-points, bands at 21 k-points): 11 s on 4 vCPUs (Intel Xeon).", "Together these used 8.4 vCPU-minutes."]}}